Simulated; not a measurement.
{"formula": "MgTaTeO6", "space_group": "P-31c", "property": "relaxed structure and formation energy", "method": {"name": "r²SCAN", "program": "dft", "known_error": "On oxides and halides in our tests, it missed measured formation enthalpies by 0.07 eV per atom and volumes by 1% on average. Its competing phases and elements may have used any of our builds. Put on one zero, their energies agreed within 0.13 meV per atom in nine of ten, but about one magnetic run in fifty ended in another state."}, "notes": ["A learned potential took the relaxation's first steps, and DFT finished it. No distortion of lower symmetry was looked for, except any that an order of spins or orbitals brings, so the crystal may be unstable against one.", "The values with spin–orbit coupling rest on a further run, with no atom moved and the spins started along c. All the others leave it out.", "The hull is built from a list of measured and predicted phases of these elements, in the same method. Most of those were relaxed by a learned potential and then loosely by DFT, which in a few left the potential's cell as it was.", "In our tests the cohesive energies of 22 transition metals missed by 0.4 eV per atom on average, and a compound carries its elements' errors in proportion.", "The formation energy is relative to hcp Mg, bcc Ta, trigonal Te and O₂ molecules.", "Our list of phases has no other structure of this formula, so none was compared.", "Without a U, r²SCAN can turn an insulating oxide or halide with moments into a metal.", "r²SCAN can give a metal moments that are too large, or that the real one lacks, and can choose the wrong order."], "caution": "Some of these results are doubtful; see the notes after them.", "structure": {"cell": {"a": 5.275, "c": 8.984}, "sites": [["Mg", "2b", 0, 0, 0], ["Ta", "2c", "1/3", "2/3", 0.25], ["Te", "2d", "2/3", "1/3", 0.25], ["O", "12i", 0.0063, 0.3514, 0.1322]], "relaxed_in": "r²SCAN", "before_relaxation": {"source": "a calculated one from the Alexandria database", "space_group": "P-31c", "cell": {"a": 5.324, "c": 9.148}, "sites": [["Mg", "2b", 0, 0, 0], ["Ta", "2c", "1/3", "2/3", 0.25], ["Te", "2d", "2/3", "1/3", 0.25], ["O", "12i", 0.0074, 0.3526, 0.1324]]}}, "values": {"formation_energy_eV_per_atom": -2.121, "energy_above_hull_meV_per_atom": 220, "cohesive_energy_eV_per_atom": 5.34, "band_gap_eV": 0.0, "states_at_fermi_level_per_eV_per_atom": 0.07, "unenhanced_sommerfeld_coefficient_mJ_per_K2_per_mol_of_atoms": 0.16, "density_g_per_cm3": 6.58, "volume_Å3_per_atom": 12.03, "magnetic_order": "ferromagnetic", "kind_of_order_is_decided_in_this_method": false, "net_moment_μB_per_formula_unit": 0.99, "formation_energy_with_spin_orbit_eV_per_atom": -2.112, "band_gap_with_spin_orbit_eV": 0.0, "states_at_fermi_level_with_spin_orbit_per_eV_per_atom": 0.07, "dimensions_of_bonding": 3, "is_polar": false, "nearest_neighbours_Å": {"Ta–O": 2.0, "Te–O": 2.04, "Mg–O": 2.19}, "neighbours": {"Mg": "6 O at 2.19 Å [MgO₆ octahedron, angles 87 to 93°]", "Ta": "6 O at 2.00 Å [TaO₆ octahedron, angles 83 to 95°]", "Te": "6 O at 2.04 Å [TeO₆ octahedron, angles 81 to 96°]", "O": "1 Ta at 2.00 Å, 1 Te at 2.04 Å and 1 Mg at 2.19 Å"}, "shortest_distances_of_other_pairs_Å": {"Mg–Ta": 3.78}, "lowest_mixture_of_other_formulas": [{"formula": "MgTa2O6", "space_group": "Pbcn", "share_of_atoms": 0.357, "formation_energy_eV_per_atom": -3.141, "structure_is_by_analogy": true}, {"formula": "MgTeO4", "space_group": "P2/c", "share_of_atoms": 0.333, "formation_energy_eV_per_atom": -1.775, "structure_is_from": "the Materials Project"}, {"formula": "Ta2O3(TeO3)2", "space_group": "P2_1/c", "share_of_atoms": 0.206, "formation_energy_eV_per_atom": -2.175, "structure_is_from": "the Materials Project"}, {"formula": "Mg2Te3O8", "space_group": "C2/c", "share_of_atoms": 0.103, "formation_energy_eV_per_atom": -1.742, "structure_is_from": "the Materials Project"}], "energy_above_that_mixture_meV_per_atom": 220}, "notes_on_the_results": {"notes": ["The states at the Fermi level are averaged over about 0.1 eV. Its bands overlap so little that this average may be what gives it most of them, so they and the Sommerfeld coefficient are only rough.", "Through its 6 O, Mg shares corners with 6 Ta and 6 Te. Through its 6 O, Ta shares edges with 3 Te, and corners with 6 Mg. Through its 6 O, Te shares edges with 3 Ta, and corners with 6 Mg.", "The MgTa₂O₆ in the mixture lies 6 meV per atom below a measured form, which is in space group P4_2/mnm (COD 2002433).", "The magnetic order is undecided, since a rougher run with opposed spins, which are slight within the atomic spheres, ended near or below parallel spins and wasn't followed up.", "Any gap is under 0.05 eV, as the valence and conduction bands touch or nearly do. They are at most 0.04 eV apart.", "With spin–orbit coupling any gap is at most 0.03 eV.", "By the formula's charges, its Te has a partly filled s shell, so in the real crystal those ions may split into two valences, and have no moments. In our tests the lowest forms of BaBiO₃, SrBiO₃ and BiO₂ had two Bi sites and no moments."]}, "run_times": {"relaxation_and_ground_state": ["The learned potential PET-MAD, first guess at the structure, which DFT may not use (18 atoms): 13 s on 4 vCPUs (AMD EPYC).", "r²SCAN single point, 2 runs (18 atoms): 6 s (48 k-points, spin-polarised) and 6 s (196 k-points, light settings) on 4 vCPUs (AMD EPYC).", "r²SCAN single point, 9 runs: from 5 s (18 atoms, 196 k-points, spin-polarised, light settings) to 34 s (36 atoms, 96 k-points, spin-polarised, light settings) on 16 vCPUs (Intel Xeon), summing to 2.2 min.", "r²SCAN relaxation, 2 runs (18 atoms, 245 k-points, 6 steps): 12 s (spin-polarised) and 12 s on 16 vCPUs (Intel Xeon).", "r²SCAN single point with band energies, 4 runs (18 atoms, 600 k-points, spin-polarised): from 12 s (bands at 24 k-points) to 42 s (bands at 448 k-points) on 16 vCPUs (Intel Xeon), summing to 92 s.", "r²SCAN single point with density of states (18 atoms, 144 k-points, 1,152-point k-mesh for the density of states, spin-polarised): 35 s on 16 vCPUs (Intel Xeon).", "r²SCAN+SOC single point with density of states (18 atoms, 144 k-points, 1,152-point k-mesh for the density of states): 4.6 min on 16 vCPUs (Intel Xeon).", "r²SCAN+SOC single point with band energies (18 atoms, 144 k-points, bands at 18 k-points): 32 s on 16 vCPUs (Intel Xeon).", "Together these used 2.7 vCPU-hours."]}}